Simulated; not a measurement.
{"formula": "Sr2(NO3)(OH)3", "space_group": "P-62m", "property": "Bader charges", "method": {"name": "r²SCAN, with Bader's analysis of the density", "program": "our DFT code", "known_error": "In our tests on over 100 crystals, our DFT code's and VASP's mean charges of an element differed by 0.01 e in the median, and by about 0.3 e at most, in perchlorates, where our DFT code's match a calculation with all the electrons."}, "notes": ["Sites are numbered by element in the order of the structure's list, and are given only where an element's atoms differ by 0.05 e or more.", "A Bader charge is not an oxidation state: in a salt it's usually smaller, and in an alloy it also counts how the atoms share the space.", "Our own script averages the atoms' charges, and gives any maximum of the density on a bond between two like atoms of a non-metal or metalloid to those atoms.", "The remaining notes are on the crystal's structure and ground state.", "The gap in r²SCAN is typically 20 to 30% too narrow, by our tests."], "structure": {"cell": {"a": 6.596, "c": 3.555}, "sites": [["Sr", "2c", "1/3", "2/3", 0], ["N", "1a", 0, 0, 0], ["H", "3g", 0.3082, 0, 0.5], ["O", "3f", 0.8102, 0, 0], ["O", "3g", 0.4543, 0, 0.5]], "relaxed_in": "r²SCAN", "starting_structure": "a measured one from the Crystallography Open Database"}, "values": {"mean_charges_e": {"Sr": 1.65, "N": 0.88, "H": 0.53, "O": -0.96}, "charges_of_unlike_sites_e": {"O1": -0.6, "O2": -1.33}, "mean_basin_volumes_Å3": {"Sr": 16.2, "N": 5.9, "H": 2.6, "O": 14.6}}, "ground_state": {"method": "r²SCAN", "program": "our DFT code", "energy_above_hull_meV_per_atom": 0, "magnetic_order": "none"}, "run_times": {"this_property": ["Our DFT code, r²SCAN single point with Bader charges (12 atoms, 396 k-points): 12 s on 4 vCPUs (AMD EPYC)."]}}